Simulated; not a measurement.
{"formula": "Ag4Au3Zn4", "space_group": "Imm2", "property": "relaxed structure and formation energy", "method": {"name": "r²SCAN", "program": "dft", "known_error": "On alloys and other crystals with few anions or none in our tests, it missed measured formation enthalpies by 0.05 eV per atom and volumes by 1.5% on average. Its competing phases and elements may have used any of our builds. Put on one zero, their energies agreed within 0.13 meV per atom in nine of ten, but about one magnetic run in fifty ended in another state."}, "notes": ["A learned potential took the relaxation's first steps, and DFT finished it. No distortion of lower symmetry was looked for, except any that an order of spins or orbitals brings, so the crystal may be unstable against one.", "The values with spin–orbit coupling rest on a further run, with no atom moved. All the others leave it out.", "The hull is built from a list of measured and predicted phases of these elements, in the same method. Most of those were relaxed by a learned potential and then loosely by DFT, which in a few left the potential's cell as it was.", "In our tests the cohesive energies of 22 transition metals missed by 0.4 eV per atom on average, and a compound carries its elements' errors in proportion.", "The states at the Fermi level are averaged over about 0.1 eV.", "A label such as Ag1 counts that element's sites, in the structure's order.", "The formation energy is relative to fcc Ag, fcc Au and hcp Zn.", "Our list of phases has no other structure of this formula, so none was compared."], "structure": {"cell": {"a": 2.92, "b": 4.377, "c": 28.105}, "sites": [["Ag", "2a", 0, 0, 0], ["Ag", "2a", 0, 0, 0.1826], ["Ag", "2b", 0, 0.5, 0.309], ["Ag", "2b", 0, 0.5, 0.8627], ["Au", "2a", 0, 0, 0.4523], ["Au", "2a", 0, 0, 0.7174], ["Au", "2b", 0, 0.5, 0.5937], ["Zn", "2a", 0, 0, 0.5426], ["Zn", "2b", 0, 0.5, 0.1269], ["Zn", "2b", 0, 0.5, 0.4033], ["Zn", "2b", 0, 0.5, 0.7696]], "relaxed_in": "r²SCAN", "before_relaxation": {"source": "a calculated one from the Alexandria database", "space_group": "Imm2", "cell": {"a": 2.985, "b": 4.445, "c": 28.126}, "sites": [["Ag", "2a", 0, 0, 0], ["Ag", "2a", 0, 0, 0.1837], ["Ag", "2b", 0, 0.5, 0.3087], ["Ag", "2b", 0, 0.5, 0.8633], ["Au", "2a", 0, 0, 0.4528], ["Au", "2a", 0, 0, 0.7168], ["Au", "2b", 0, 0.5, 0.5944], ["Zn", "2a", 0, 0, 0.5434], ["Zn", "2b", 0, 0.5, 0.1279], ["Zn", "2b", 0, 0.5, 0.4038], ["Zn", "2b", 0, 0.5, 0.77]]}}, "values": {"formation_energy_eV_per_atom": -0.109, "energy_above_hull_meV_per_atom": 41, "cohesive_energy_eV_per_atom": 2.62, "band_gap_eV": 0.0, "states_at_fermi_level_per_eV_per_atom": 0.24, "unenhanced_sommerfeld_coefficient_mJ_per_K2_per_mol_of_atoms": 0.58, "density_g_per_cm3": 11.87, "volume_Å3_per_atom": 16.33, "magnetic_order": "none", "formation_energy_with_spin_orbit_eV_per_atom": -0.115, "band_gap_with_spin_orbit_eV": 0.0, "states_at_fermi_level_with_spin_orbit_per_eV_per_atom": 0.24, "dimensions_of_bonding": 3, "is_polar": true, "nearest_neighbours_Å": {"Au–Zn": 2.54, "Ag–Zn": 2.61}, "neighbours": {"Ag1": "6 Zn (4 at 2.89 and 2 at 3.09 Å), 2 Ag at 2.92 Å and 6 Au (4 at 2.95 and 2 at 3.01 Å)", "Ag2": "4 Zn (2 at 2.69 and 2 at 2.85 Å), 6 Au (4 at 2.81 and 2 at 2.89 Å) and 2 Ag at 2.92 Å [anticuboctahedron]", "Ag3 and Ag4": "5 Zn at 2.61 to 2.87 Å, 6 Ag at 2.92 to 3.03 Å and 2 Au at 2.91 to 2.96 Å", "Au1": "3 Zn (1 at 2.54 and 2 at 2.59 Å), 6 Ag (2 at 2.91 and 4 at 2.95 Å) and 2 Au at 2.92 Å", "Au2": "4 Zn (2 at 2.63 and 2 at 2.93 Å), 6 Ag (4 at 2.81 and 2 at 2.96 Å) and 2 Au at 2.92 Å [anticuboctahedron]", "Au3": "6 Zn (2 at 2.62 and 4 at 2.79 Å), 4 Ag (2 at 2.89 and 2 at 3.01 Å) and 2 Au at 2.92 Å [anticuboctahedron]", "Zn1": "3 Au (1 at 2.54 and 2 at 2.62 Å), 4 Zn (2 at 2.78 and 2 at 2.92 Å) and 4 Ag at 2.89 Å", "Zn2": "2 Ag at 2.69 Å, 4 Zn (2 at 2.78 and 2 at 2.92 Å) and 6 Au (4 at 2.79 and 2 at 2.93 Å) [anticuboctahedron]", "Zn3": "2 Au at 2.59 Å, 7 Ag (1 at 2.65, 4 at 2.87 and 2 at 3.09 Å) and 2 Zn at 2.92 Å", "Zn4": "7 Ag (1 at 2.61 and 6 at 2.85 Å), 2 Au at 2.63 Å and 2 Zn at 2.92 Å"}, "lowest_mixture_of_other_formulas": [{"formula": "AgAuZn", "space_group": "P6_3/mmc", "share_of_atoms": 0.545, "formation_energy_eV_per_atom": -0.169, "structure_is_by_analogy": true}, {"formula": "AgAuZn2", "space_group": "Fm-3m", "share_of_atoms": 0.364, "formation_energy_eV_per_atom": -0.158, "structure_is_from": "the Materials Project"}, {"formula": "Ag", "share_of_atoms": 0.091}], "energy_above_that_mixture_meV_per_atom": 41}, "notes_on_the_results": {"notes": ["No lower state came from starting with parallel spins."]}, "run_times": {"relaxation_and_ground_state": ["The learned potential PET-MAD, first guess at the structure, which DFT may not use (11 atoms): 10 s on 4 vCPUs (Intel Xeon).", "r²SCAN single point, 5 runs (11 atoms): from 27 s (80 k-points, spin-polarised) to 1.9 min (480 k-points) on 4 vCPUs (Intel Xeon), summing to 5.2 min.", "r²SCAN relaxation, 2 runs (11 atoms, 5 steps): 18 s (240 k-points) and 46 s (480 k-points) on 16 vCPUs (Intel Xeon).", "r²SCAN single point with band energies (11 atoms, 240 k-points, bands at 240 k-points): 60 s on 16 vCPUs (Intel Xeon).", "r²SCAN single point with density of states (11 atoms, 144 k-points, 1,152-point k-mesh for the density of states): 31 s on 16 vCPUs (Intel Xeon).", "r²SCAN+SOC single point with density of states (11 atoms, 144 k-points, 1,152-point k-mesh for the density of states): 71 s on 16 vCPUs (Intel Xeon).", "Together these used 82 vCPU-minutes."]}}